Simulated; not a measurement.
{"material": "amorphous Cu₆₀B₂₂W₁₈", "family": "amorphous metals", "design": {"base": "Cu", "second": "B", "second_percent": 22, "third": "W", "third_percent": 18, "fourth": null, "fourth_percent": 0}, "nominal_atomic_percent": {"B": 22.0, "Cu": 60.0, "W": 18.0}, "method": "One cell of this glass, which learned potentials quenched from the melt and DFT then relaxed. One cell's values scatter about the glass's. So fast a quench leaves more disorder than a real glass has, and the composition may really crystallise or unmix. VASP then calculated the cells in r²SCAN at one k-point, without spin. A cell counts as relaxed if no force is over 0.15 eV/Å. For the moduli, our DFT code relaxed the atoms of this cell further, to a tolerance of 0.01 eV/Å, in r²SCAN at one k-point, at VASP's volume and with spin treated as in VASP. Atoms moved by up to 1.83 Å, so the moduli are of a slightly different structure from the other values'. Our DFT code then relaxed the atoms again under each of six strains, at ±1%. A cell gives no moduli if an atom then moves by over 0.15 Å. One k-point is coarse for a metal, so a finer mesh could move the moduli either way. The moduli are Voigt's averages, an upper bound. Neighbours are counted within the mean of their solid-angle shells (but within 0.4 Å of the sum of their covalent radii for a pair of B or P with B, Si, P or Ge), and their means are over the atoms. The mean bond length averages each kind of bond's median. The formation energy is from the elements' crystals and molecules, whose runs had their own cutoff and k-meshes, with no correction.", "check_against_measurements": {"summary": "Against measurements on amorphous metals, this method's mean error, and its root-mean-square error in a change, were: density 3% high and 9% (31 cases); Young's modulus 9% low and 17% (58 cases, and 2 with no value). Over amorphous materials of all sorts, they were 1% high and 2% for 50 bond lengths, and 1% high and 13% for 53 coordination numbers. No formation energy or thermal conductivity was compared. Magnetisations were compared almost only for alloys rich in Fe, Co and Ni. The spins start parallel, so a dilute alloy can keep a moment here and really be no ferromagnet, as Co₄₅Y₅₅ did, with 0.12 T. Moduli for which DFT relaxed the atoms under strain, as here, weren't compared with measurements. In those that were, a learned potential proposed how the atoms shift, which relaxes them less fully, and so gives stiffer values. So this record's method is probably further below measured moduli, on average, than that comparison shows.", "properties": {"density": {"bar": "missed, with an error in a change of 9%, against a bar of 5.5% and 80% for predicting no change", "least_change_taken_as_resolved": "10%"}, "Young's modulus": {"bar": "unchecked", "least_change_taken_as_resolved": "22%"}}}, "caution": "Some of these results are doubtful; see the notes after them.", "atoms_in_the_cell": {"B": 22, "Cu": 60, "W": 18}, "density_g_per_cm3": 10.789, "youngs_modulus_gpa": 130.094, "mean_coordination": 11.7, "mean_bond_length_angstrom": 2.508, "formation_energy_ev_per_atom": 0.188, "bulk_modulus_gpa": 187.539, "shear_modulus_gpa": 46.986, "failures": [], "structure_from_the_learned_potential": {"cubic_cell_side_angstrom": 10.442, "positions_angstrom": {"B": [[6.332, 4.171, 1.078], [0.624, 6.862, 3.205], [9.68, 7.544, 3.96], [2.478, 7.495, 6.056], [3.204, 7.283, 7.725], [0.705, 1.008, 5.215], [3.364, 3.588, 9.42], [7.69, 4.696, 4.096], [8.64, 8.89, 3.789], [8.882, 10.313, 2.913], [1.755, 10.072, 8.009], [8.865, 0.207, 9.413], [1.22, 7.611, 10.332], [3.735, 2.406, 8.184], [0.486, 2.381, 6.248], [3.363, 3.359, 6.708], [6.258, 0.397, 1.419], [9.387, 6.92, 7.618], [6.33, 6.996, 1.866], [6.822, 7.517, 5.929], [2.956, 5.434, 1.584], [8.59, 9.232, 0.091]], "Cu": [[7.954, 5.753, 1.099], [4.854, 0.558, 8.241], [0.744, 6.042, 1.272], [6.485, 9.213, 4.739], [3.279, 3.906, 2.968], [7.659, 1.697, 8.603], [9.744, 3.792, 4.879], [4.721, 6.468, 0.708], [3.492, 9.261, 7.089], [1.887, 3.527, 0.587], [3.191, 1.776, 1.896], [4.248, 4.391, 5.215], [4.299, 4.094, 0.694], [0.418, 0.004, 3.332], [0.311, 5.434, 7.806], [7.025, 7.575, 10.142], [4.938, 8.818, 0.896], [1.137, 9.432, 5.731], [7.051, 3.868, 7.726], [5.94, 8.878, 7.453], [2.481, 9.921, 1.53], [2.579, 5.504, 6.909], [8.705, 8.847, 8.426], [7.93, 2.239, 5.943], [5.462, 2.72, 9.471], [5.645, 2.323, 1.898], [5.002, 0.324, 5.69], [6.218, 5.181, 9.689], [5.354, 2.506, 6.663], [3.694, 8.96, 4.759], [1.764, 3.853, 5.417], [2.711, 7.491, 1.518], [1.313, 2.363, 3.571], [10.021, 3.441, 1.64], [9.459, 3.32, 7.464], [4.908, 7.778, 3.146], [2.599, 0.405, 4.02], [9.115, 0.204, 5.068], [7.911, 3.434, 10.378], [0.81, 1.281, 1.376], [6.442, 5.089, 5.74], [10.409, 4.618, 10.006], [8.521, 5.303, 8.897], [9.354, 5.512, 3.102], [7.108, 6.749, 7.759], [8.686, 5.474, 6.231], [6.663, 10.053, 9.753], [1.061, 4.687, 3.211], [7.03, 0.9, 3.527], [4.183, 2.121, 4.285], [7.768, 3.478, 2.433], [4.657, 4.713, 7.826], [4.57, 0.616, 0.272], [6.37, 3.055, 4.401], [9.704, 7.123, 9.909], [1.768, 8.529, 3.456], [7.482, 0.069, 6.839], [4.813, 10.39, 2.942], [9.329, 1.921, 3.412], [4.897, 7.094, 8.795]], "W": [[7.316, 8.975, 1.968], [3.003, 8.804, 9.603], [1.575, 3.294, 8.157], [10.137, 2.104, 9.718], [5.627, 5.141, 2.932], [8.899, 8.258, 5.96], [0.535, 6.589, 5.415], [9.927, 8.425, 1.849], [0.399, 9.694, 10.014], [2.565, 1.31, 6.57], [4.7, 6.953, 5.902], [2.337, 1.132, 9.525], [10.254, 0.607, 7.511], [7.385, 6.915, 3.878], [0.989, 7.927, 7.897], [8.415, 0.915, 1.048], [2.899, 6.284, 4.067], [2.529, 5.883, 9.657]]}}, "structure_relaxed_by_dft": {"cubic_cell_side_angstrom": 10.424, "positions_angstrom": {"B": [[6.241, 4.397, 1.049], [0.633, 6.65, 3.204], [9.811, 7.651, 3.982], [2.575, 7.277, 6.22], [3.334, 7.075, 7.81], [0.883, 0.597, 5.251], [3.283, 3.691, 9.234], [7.394, 4.859, 4.081], [8.848, 9.045, 3.693], [8.779, 0.147, 2.886], [1.779, 9.708, 8.143], [8.883, 0.137, 9.49], [1.129, 7.457, 10.404], [3.649, 2.301, 8.219], [0.572, 2.055, 6.087], [3.323, 3.022, 6.63], [6.154, 0.464, 1.406], [9.432, 6.793, 7.495], [6.228, 7.235, 1.988], [6.892, 7.826, 5.872], [3.092, 5.455, 1.879], [8.575, 9.274, 0.251]], "Cu": [[7.908, 5.864, 1.28], [4.981, 0.613, 8.242], [0.816, 5.87, 1.271], [6.916, 9.578, 4.715], [3.369, 3.795, 3.075], [7.51, 1.5, 8.733], [10.011, 3.729, 5.013], [4.813, 6.564, 0.623], [3.785, 9.089, 7.34], [1.83, 3.476, 0.539], [3.138, 1.749, 1.915], [4.182, 4.406, 5.389], [4.209, 4.183, 0.653], [0.282, 10.295, 3.292], [0.031, 4.937, 7.223], [7.102, 7.603, 10.242], [4.86, 8.908, 1.128], [1.251, 9.136, 5.918], [7.064, 3.605, 7.72], [6.396, 9.181, 7.342], [2.34, 9.898, 1.569], [2.5, 5.331, 7.11], [8.674, 8.75, 8.507], [7.771, 2.979, 5.177], [5.362, 2.832, 9.394], [5.644, 2.416, 1.584], [4.956, 0.16, 5.647], [6.335, 5.313, 9.589], [5.312, 2.463, 6.612], [3.47, 8.829, 5.003], [1.864, 3.855, 5.405], [2.759, 7.44, 1.628], [1.336, 2.159, 3.758], [9.836, 3.699, 1.303], [9.245, 2.692, 7.144], [4.967, 8.055, 3.426], [2.567, 0.188, 3.954], [9.209, 0.676, 5.139], [7.729, 3.479, 10.347], [0.697, 1.366, 1.388], [6.376, 4.892, 5.867], [0.266, 4.769, 9.616], [8.575, 5.082, 8.661], [9.304, 5.381, 3.273], [7.241, 6.802, 7.644], [8.579, 5.629, 5.829], [6.569, 9.931, 9.827], [1.06, 4.463, 3.144], [7.067, 1.217, 3.468], [3.761, 2.055, 4.648], [7.629, 3.588, 2.466], [4.751, 4.887, 7.846], [4.48, 0.622, 0.242], [5.732, 3.125, 4.024], [9.55, 6.926, 9.875], [1.644, 8.405, 3.475], [7.22, 0.924, 6.456], [4.868, 0.186, 3.072], [9.427, 2.157, 3.154], [5.132, 7.431, 8.731]], "W": [[7.294, 9.127, 2.043], [2.999, 8.652, 9.746], [1.475, 3.047, 8.027], [10.028, 2.113, 9.604], [5.515, 5.409, 2.888], [9.033, 8.433, 5.974], [0.615, 6.574, 5.395], [9.878, 8.097, 1.775], [0.379, 9.545, 10.108], [2.57, 0.923, 6.717], [4.846, 6.907, 5.923], [2.276, 0.978, 9.528], [10.294, 0.297, 7.6], [7.457, 7.104, 3.87], [1.024, 7.542, 7.988], [8.221, 1.116, 0.982], [2.953, 6.245, 4.118], [2.68, 5.906, 9.733]]}}, "notes_on_the_results": {"known_limit": "A later test found that the cells of amorphous Cu₆₀B₂₂W₁₈ have partly unmixed. On average, Cu is 75% of the atoms in a cell's richer half and 45% in the other, where a random mix would give about 68% and 52%. The means over the cells may therefore depend on their size, and needn't be a uniform film's."}, "run_times": ["tight r²SCAN relaxation in our DFT code, 6 runs (100 atoms): 26 to 334 s each on 16 vCPUs (AMD EPYC).", "r²SCAN relaxations in our DFT code at a strain of each sign, 21 runs (100 atoms): 39 to 140 s each on 16 vCPUs (AMD EPYC, Intel Xeon)."]}